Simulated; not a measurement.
{"formula": "TiVO4", "space_group": "Pmn2_1", "property": "dielectric response", "method": {"name": "r²SCAN+U (U = 1.4 eV on Ti and 1 eV on V) finite displacements for the vibrations and the Born charges, by forces and Berry phases, and HSE06 perturbation theory for the electronic permittivity, at 0 K, in its magnetic order", "program": "dft", "known_error": "In our tests of this method on magnetic insulators in which HSE06 gave a value, most of them with a U, the electronic permittivity was typically 5% from the measured one (12 crystals, whose mean errors reached 10%), and the static one typically 7% (15, many measured at room temperature, whose mean errors reached 21%)."}, "notes": ["Perturbation theory here doesn't take r²SCAN with spin, so the electronic permittivity is HSE06's, on the same structure.", "The indices and the reflectance, at normal incidence, hold well below the gap and above the vibrations, and the polarisability is by Clausius and Mossotti's relation. A single permittivity is a mean over directions, and the single index and the reflectance follow from the mean electronic permittivity. The principal indices are listed lowest first, and the birefringence is their spread.", "Tensors have x along a and y in the plane of a and b, and a Born tensor is that of the atom at its site's listed position, with a row for each direction of the field. An element's sites are numbered in the structure's order.", "The listed frequencies are harmonic, at Γ and transverse, with each degenerate set given once. Stability away from Γ wasn't calculated.", "The static permittivity is for a cell that keeps its shape, so it leaves out any part from a piezoelectric strain.", "The remaining notes are on the crystal's structure and ground state.", "r²SCAN+U can choose the wrong magnetic order, or give one to a crystal that really has none.", "A U can give moments to a compound with one d electron that really has none, as it does the metal SrVO₃, and VO₂, whose ions really pair."], "caution": "Some of these results are doubtful; see the notes after them.", "structure": {"cell": {"a": 3.829, "b": 3.695, "c": 9.579}, "sites": [["Ti", "2a", 0, 0.2391, 0], ["V", "2a", 0, 0.7019, 0.263], ["O", "2a", 0, 0.2452, 0.2231], ["O", "2a", 0, 0.2488, 0.8012], ["O", "2a", 0, 0.7435, 0.0525], ["O", "2a", 0, 0.7502, 0.4612]], "relaxed_in": "r²SCAN+U (U = 1.4 eV on Ti and 1 eV on V)", "starting_structure": "a calculated one from the Alexandria database"}, "values": {"static_permittivity": 26.0, "electronic_permittivity": 5.39, "ionic_permittivity": 20.6, "refractive_index": 2.32, "principal_refractive_indices": [2.254, 2.314, 2.397], "birefringence": 0.143, "reflectance_below_the_gap": 0.158, "electronic_polarisability_Å3_per_formula_unit": 9.61, "static_permittivity_tensor": [[28.3, 0, 0], [0, 30.0, 0], [0, 0, 19.6]], "electronic_permittivity_tensor": [[5.36, 0, 0], [0, 5.74, 0], [0, 0, 5.08]], "born_charges_e": [{"site": "Ti", "mean": 5.87, "tensor": [[5.91, 0, 0], [0, 6.46, 0.36], [0, -0.16, 5.22]]}, {"site": "V", "mean": 5.15, "tensor": [[5.0, 0, 0], [0, 5.78, 0.15], [0, 1.28, 4.68]]}, {"site": "O1", "mean": -2.72, "tensor": [[-0.96, 0, 0], [0, -4.83, -0.52], [0, -1.0, -2.37]]}, {"site": "O2", "mean": -2.53, "tensor": [[-4.3, 0, 0], [0, -0.93, 0], [0, 0.14, -2.36]]}, {"site": "O3", "mean": -2.96, "tensor": [[-1.01, 0, 0], [0, -5.38, 0.22], [0, 0.16, -2.5]]}, {"site": "O4", "mean": -2.8, "tensor": [[-4.63, 0, 0], [0, -1.1, -0.04], [0, -0.26, -2.67]]}], "infrared_active_frequencies_cm-1": [102, 169, 174, 184, 216, 219, 221, 229, 253, 294, 309, 323, 343, 401, 435, 451, 467, 501, 515, 538, 546, 582, 583, 626, 688, 700, 727], "permittivity_that_each_adds": [0.12, 0.08, 1.51, 0.79, 0.23, 0.2, 0.13, 1.68, 0.03, 1.99, 3.19, 2.17, 0.79, 0.9, 0.09, 2.8, 0.34, 2.9, 0.08, 0.0, 0.02, 0.34, 0.01, 0.01, 0.05, 0.0, 0.13], "other_optical_frequencies_cm-1": [67, 180, 217, 307, 445, 628], "highest_polar_longitudinal_frequency_cm-1": 935}, "ground_state": {"method": "r²SCAN+U", "program": "dft", "energy_above_hull_meV_per_atom": 28, "magnetic_order": "ferromagnetic", "kind_of_order_is_decided_in_this_method": false}, "notes_on_the_results": {"notes": ["Of the 20.6 that the ions add to the mean permittivity, 3.19 comes from the vibration at 309 cm⁻¹ (kinetic energy 65% O and 30% V), 2.90 from that at 501 cm⁻¹ (92% O) and 2.80 from that at 451 cm⁻¹ (92% O). The lowest vibration that adds 0.1 or more is at 102 cm⁻¹ (37% V, 34% Ti and 29% O), and adds 0.12. The polar vibrations' mean frequency, weighted by what each adds and taken over inverse squares, is 287 cm⁻¹.", "The lowest optical vibration's kinetic energy is 39% Ti, 37% O and 24% V, and the highest one's 76% O and 16% V.", "Where the gap without exact exchange is narrow or closed, as it is here, HSE06's electronic permittivity can be far off.", "For comparison, the crystal was relaxed again and calculated wholly in PBEsol, with a U of 2.4 eV on V. Its volume there is 0.9% smaller. Its gap on the k-mesh is then 0.86 eV. That gives a mean electronic permittivity of 7.22 and a static one of 31.4, with the lowest vibration at 62 cm⁻¹. That relaxation, and any run in PBEsol with phonons or Berry phases, count in this record's times, but not in its values.", "The remaining notes are on the crystal's structure and ground state.", "Another structure of this formula, one from Alexandria in space group C2/m, lies 23 meV per atom below the crystal.", "The magnetic order is undecided, since the lowest states are too close to rank with confidence.", "The gap depends on the order: in r²SCAN+U and on the same k-points, another state, with opposed spins and no net moment, has a gap that is 0.06 eV wider."]}, "run_times": {"this_property": ["r²SCAN+U finite-difference Γ-point phonons with their ground state (12 atoms, 168 k-points, spin-polarised): 8.0 min on 16 vCPUs (AMD EPYC).", "r²SCAN+U single point with Berry-phase polarisation, 25 runs (12 atoms, 400 k-points, spin-polarised): 55 s to 1.9 min each on 16 vCPUs (AMD EPYC), summing to 34 min.", "HSE06 single point (12 atoms, 60 k-points, spin-polarised): 3.0 min on 16 vCPUs (AMD EPYC).", "HSE06 DFPT permittivity and Born charges with their ground state (12 atoms, 60 k-points, spin-polarised): 15 min on 32 vCPUs (AMD EPYC).", "PBEsol+U single point, 6 runs (12 atoms, spin-polarised): from 10 s (40 k-points, light settings) to 36 s (288 k-points) on 4 vCPUs (AMD EPYC), summing to 1.9 min.", "PBEsol+U search for the lowest filling of the orbitals, 2 runs (12 atoms, 18 k-points, spin-polarised, light settings): 6 to 25 s each on 4 vCPUs (AMD EPYC).", "PBEsol+U relaxation (12 atoms, 128 k-points, spin-polarised, 7 steps): 18 s on 16 vCPUs (AMD EPYC).", "PBEsol+U single point with band energies (12 atoms, 288 k-points, bands at 160 k-points, spin-polarised): 21 s on 16 vCPUs (AMD EPYC).", "PBEsol+U single point with band energies, 2 runs (12 atoms, 288 k-points, spin-polarised): 31 s (bands at 17 k-points) and 35 s (bands at 37 k-points) on 4 vCPUs (AMD EPYC).", "PBEsol+U DFPT Γ-point phonons, permittivity and Born charges with their ground state (12 atoms, 160 k-points, 320-point k-mesh for the field's response in a reduced basis, 480-point k-mesh for the sum of the electric susceptibility, spin-polarised): 5.5 min on 16 vCPUs (AMD EPYC).", "Together these used 22 vCPU-hours."]}}